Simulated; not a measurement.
{"formula": "C16H10HgN4O2", "space_group": "P-1", "property": "spin–orbit splittings at the band edges", "method": {"name": "r²SCAN with spin–orbit coupling", "program": "dft", "known_error": "In our tests on 11 semiconductors with no atom heavier than tellurium, r²SCAN's split-off energies were typically 5% under the measured ones (in Carrier and Wei, arXiv:cond-mat/0403409), while its gaps are usually too narrow, and its spin splittings have had only one test against measurement (Sakano et al., arXiv:1205.3005)."}, "notes": ["The bands, and so the gap, were made self-consistent with spin–orbit coupling, with no atom moved.", "The crystal has an inversion, which with time reversal keeps every level twofold, so no band's spins are split.", "Coordinates of k are in the reciprocal axes of the conventional cell.", "The remaining notes are on the crystal's structure and ground state.", "In a crystal of molecules, the gap in r²SCAN+rVV10 was typically 35 to 45% narrower than by G₀W₀ in our tests."], "structure": {"cell": {"a": 4.552, "b": 7.268, "c": 10.753, "alpha": 107.92, "beta": 95.6, "gamma": 96.86}, "sites": [["Hg", "1a", 0, 0, 0], ["C", "2i", 0.0093, 0.2171, 0.7973], ["C", "2i", 0.0183, 0.6206, 0.3691], ["C", "2i", 0.0884, 0.236, 0.6772], ["C", "2i", 0.1774, 0.6608, 0.1333], ["C", "2i", 0.1963, 0.4981, 0.2987], ["C", "2i", 0.2763, 0.5191, 0.1805], ["C", "2i", 0.3187, 0.97, 0.7801], ["C", "2i", 0.3756, 0.993, 0.6541], ["O", "2i", 0.4365, 0.8569, 0.8291], ["N", "2i", 0.1212, 0.0792, 0.8428], ["N", "2i", 0.2662, 0.1168, 0.6056], ["H", "2i", 0.0475, 0.3895, 0.5388], ["H", "2i", 0.2387, 0.6775, 0.0417], ["H", "2i", 0.2792, 0.386, 0.3331], ["H", "2i", 0.421, 0.424, 0.1277], ["H", "2i", 0.481, 0.1, 0.4026]], "relaxed_in": "r²SCAN+rVV10", "starting_structure": "a measured one from the Crystallography Open Database"}, "values": {"r²SCAN_gap_without_the_coupling_eV": 2.04, "r²SCAN_gap_with_the_coupling_eV": 2.03, "valence_top_at": "zone-boundary point k = (0.5, −0.5, 0.5)", "conduction_bottom_at": "zone-boundary point k = (0.5, −0.5, 0.5)", "valence_spin_splitting_meV": 0, "valence_spin_splitting_coefficient_α_eV_Å": 0, "conduction_spin_splitting_meV": 0, "conduction_spin_splitting_coefficient_α_eV_Å": 0}, "ground_state": {"method": "r²SCAN+rVV10", "program": "dft", "energy_above_hull_meV_per_atom": 249, "magnetic_order": "none"}, "notes_on_the_results": {"notes": ["Without the coupling, neither edge is a threefold level that lies clear of the other bands, so no split-off energy is given."]}, "run_times": {"this_property": ["r²SCAN single point, 2 runs (33 atoms): 3 s (30 k-points) and 10 s (120 k-points) on 16 vCPUs (AMD EPYC).", "r²SCAN single point with band energies, 2 runs (33 atoms, 30 k-points): 6 s (bands at 14 k-points) and 13 s (bands at 112 k-points) on 16 vCPUs (AMD EPYC).", "r²SCAN+SOC single point with band energies (33 atoms, 30 k-points, with a search for the band edges over many further k-points): 15 s on 16 vCPUs (AMD EPYC).", "Together these used 13 vCPU-minutes."]}}